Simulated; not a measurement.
{"property": "capture of carriers at a defect's level", "host": "wurtzite AlN", "formula": "AlN", "space_group": "P6_3mc", "defect": "Mg on a site of Al next to Zn on a site of Al", "symbol": "Mg_Al–Zn_Al", "level": "(-1/-2)", "series": ["Capture at the levels of Mg_Al–Zn_Al in wurtzite AlN", "Capture at the (-1/-2) level of Mg_Al in wurtzite AlN, alone and with a neighbouring defect", "Capture at the (-1/-2) level of Zn_Al in wurtzite AlN, alone and with a neighbouring defect"], "method": "Every value is calculated by DFT, and not measured, in our plane-wave PAW DFT code. Each is under its method's name: the screened hybrid HSE06; DD-r²SCAN, which is r²SCAN with a share of 1/ε∞ = 0.236 of unscreened exact exchange; the middle-range hybrid HISS; or plain r²SCAN, whose gap is too narrow. The cell has 160 sites, on r²SCAN's lattice, with one mean-value k-point and smooth cutoffs centred on 480 eV (HSE06 and HISS) and 510 eV (DD-r²SCAN and r²SCAN). Each charge's start came from a search of many sites, shapes and spins in r²SCAN and HSE06, on an earlier build. HSE06 relaxed those starts. To find two states that a downhill path joins, one charge's structure is then given the other charge and relaxed. Each method relaxed both states at those spins, and followed each along the line through the minima, with closed shells kept unpolarised. Lower electronic states were searched for at both minima's structures, and not at the other points. The points take a looser SCF tolerance than the default, which moved a test's energy by under 0.2 meV. Where the carrier leaves its orbital on the defect, the difference of the two curves is extended as a straight line. Levels have Kumagai and Oba's correction (Phys. Rev. B 89, 195205), and count from that method's own band edges. The ions beyond the cell are added, as a second vibration that a point charge displaces, to the relaxation energies, Huang–Rhys factors, light, barriers and cross-sections. Cross-sections follow Alkauskas, Yan and Van de Walle (Phys. Rev. B 90, 075202), on each method's anharmonic curves. All take HSE06's electron–phonon coupling with the bands within 26 meV of the edge, uncorrected for the cell's charge, and a point charge's Sommerfeld factor at HSE06's harmonic mean mass. That analysis is by our own code. There is no spin–orbit coupling, dispersion term, vibrational entropy or narrowing of the gap by vibrations.", "lab_check": {"result": "This kind missed most of the marks that were set before it was compared with measurements. Only its levels passed. The figures are HSE06's, mostly for Si, Ge and GaN, and no gate oxide or silicon nitride was checked.", "levels": "Passed in HSE06 and DD-r²SCAN, and missed in the other two. 55 of 57 were found, and missed by 0.13 eV on average (10% of the gap), and by up to 0.67. DD-r²SCAN's missed by 0.13, HISS's by 0.18 and r²SCAN's by 0.28. Differences within a host missed by 0.14 eV, which is 90% of their mean size, though those over 0.2 eV had the right sign in 93% of pairs. The only three in oxides (Ga₂O₃ and ZnO) were all about 0.4 eV too shallow (34 to 71% of their depth). HSE06's gaps of GaN and AlN are 8% too narrow, and the other hybrids' 5 to 16% too wide. Oxides' gaps may be further off.", "relaxation_energies": "Missed. 20 were too large by 0.17 eV on average (53% of the measured mean), as an offset and not a factor, and the other hybrids' were larger still. In GaN about 0.07 eV of that comes from how the measured ones are defined. Changes within a host were good to 28%, and those over 0.1 eV had the right sign in 96% of pairs. Ten phonon energies were 37% too low, largely as they leave out the ions beyond the cell.", "light": "Missed. All 16 energies were too low, by 0.45 eV on average (17%; DD-r²SCAN's missed by 12% and HISS's by 11%) and by up to 1.3 in ZnO, though changes over 0.2 eV within a host all had the right sign. Ten widths in GaN were within 11% on average, but their order was unreliable.", "cross_sections": "Missed badly. 30 of 44 got a value. The 16 that release under three times their relaxation energy were off by a median factor of 10, and by up to 10⁵. The other 14 were off by a median factor of about 6,000, and by up to 10¹⁰ or more, nearly all too low, as were all 7 at attractive centres.", "barriers": "Missed. The cross-sections' own had a value for only 11, which missed by 0.02 eV on average, or as much as their size. Of the 16 classical barriers on the curves, 8 were under 0.1 eV, and the rest were 0.12 to 2.3 eV. So a high barrier or a small cross-section here doesn't show that the real capture is slow."}, "known_error": "A random sample, of 69 levels of 25 defects, was repeated in HSE06 in a cell about twice as large, at one k-point. In gaps over 2 eV the levels moved by 0.3% of the gap on average, the relaxation energies by 1.5% of their mean and the barriers by 5% of theirs. In narrower gaps those were 1.3%, 7% and 27%, the last mostly in a few cases. Cross-sections typically moved under twofold, but at worst by over 10⁵ (in Ge). By the later, fuller set of those repeats, about one in nine distances between the minima, and one in seven Huang–Rhys factors, moved by 10% or more. Searching 26 crossings in all coordinates changed their barriers by about 20% of their mean, and lowered 5 by over 0.1 eV. In a small cell, VASP's HSE06 repeated 172 sums of the two relaxation energies to 0.3% of their mean in the wider gaps, and to 0.5% in the narrower. In one more it ended in another electronic state, and was 55% higher. A barrier that rests on an extended curve is rough. Searching 61 defects again, with three times the random moves, found a lower state at 7 of their 183 stable charges (4%).", "definitions": "Q is the mass-weighted distance along the straight line from the higher charge's minimum (x = 0) to the lower's (x = 1). A charge's relaxation energy is its energy at the other's structure above its own minimum. Its phonon energy is from the cell's curvature along Q about that minimum, and its Huang–Rhys factor counts the phonons in its relaxation. A barrier on the curves is the least classical energy at which the two states meet, with the carrier at its band's edge. Tunnelling or a crossing off the line can make a real activation energy far lower, and a repulsive centre's field adds to it. Marcus's is (released − λ)²/4λ, for the mean relaxation energy λ, where the two are within twofold. A capture is inverted if it releases more than the final charge's relaxation energy. Light's energies are vertical ones, between the level and that band's edge. They're given where they lie in the gap and both charges keep the carrier on the defect, and don't show that it glows. A width is at half height, for a Gaussian. It takes one vibration along the line for all those in the cell, and so is narrower than they would give wherever soft and stiff ones both take part. A cross-section is for direct capture by many phonons alone, into one final structure, and is the coefficient over √(3kT/m), with the density-of-states mass. It leaves out capture through excited or hydrogen-like states, other vibrations, Auger capture and light, so a real one can be far larger. The carrier is taken to be in its band, though many oxides trap holes by themselves. A host's atom between the sites, with an empty site beside it, has sometimes just swung aside by about 1 Å, with its bonds whole. A small v is a vacancy.", "notes_with_values_in_HSE06_unless_they_name_another_method": ["Some of these results are doubtful; see the notes after them."], "band_gap_eV": {"HSE06": 5.59, "DD-r²SCAN": 6.65, "HISS": 6.62, "r²SCAN": 4.91}, "level_above_valence_band_eV": {"HSE06": 1.71, "DD-r²SCAN": 2.23, "HISS": 2.14, "r²SCAN": 1.33}, "distance_between_the_minima_u½Å": {"HSE06": 1.43, "DD-r²SCAN": 1.57, "HISS": 1.73, "r²SCAN": 1.1}, "longest_move_of_an_atom_Å": {"HSE06": 0.14, "DD-r²SCAN": 0.16, "HISS": 0.18, "r²SCAN": 0.09}, "part_of_each_relaxation_energy_from_ions_beyond_the_cell_eV": 0.2, "states": [{"charge": -1, "net_spin_μB": 1, "structure_in_HSE06": "One Zn lies on a 4-fold site of Al, with 4 N at 1.97 to 2.11 Å. One Mg lies on a 4-fold site of Al, with 4 N at 2.00 to 2.06 Å. Those two atoms are 3.10 Å apart.", "relaxation_energy_eV": {"HSE06": 0.6, "DD-r²SCAN": 0.69, "HISS": 0.77, "r²SCAN": 0.47}, "phonon_energy_meV": {"HSE06": 41, "DD-r²SCAN": 41, "HISS": 39, "r²SCAN": 44}, "Huang_Rhys_factor": {"HSE06": 12.0, "DD-r²SCAN": 14.0, "HISS": 16.0, "r²SCAN": 7.8}}, {"charge": -2, "net_spin_μB": 0, "structure_in_HSE06": "One Zn lies on a 4-fold site of Al, with 4 N at 1.99 to 2.04 Å. One Mg lies on a 4-fold site of Al, with 4 N at 1.98 to 2.07 Å. Those two atoms are 3.02 Å apart.", "relaxation_energy_eV": {"HSE06": 0.71, "DD-r²SCAN": 0.81, "HISS": 0.91, "r²SCAN": 0.55}, "phonon_energy_meV": {"HSE06": 47, "DD-r²SCAN": 47, "HISS": 47, "r²SCAN": 50}, "Huang_Rhys_factor": {"HSE06": 13.0, "DD-r²SCAN": 15.0, "HISS": 17.0, "r²SCAN": 8.8}}], "electron_capture": {"reaction": "Mg_Al–Zn_Al(-1) + e⁻ → Mg_Al–Zn_Al(-2)", "centre": "repulsive", "energy_released_eV": {"HSE06": 3.89, "DD-r²SCAN": 4.42, "HISS": 4.48, "r²SCAN": 3.58}, "barrier_on_the_curves_eV": {"HSE06": "over 2.5", "DD-r²SCAN": "over 2.5", "HISS": "over 2.5", "r²SCAN": "over 2.5"}, "Marcus's_barrier_eV": {"HSE06": "over 2.5", "DD-r²SCAN": "over 2.5", "HISS": "over 2.5", "r²SCAN": "over 2.5"}, "emitted_light_eV": {"HSE06": 3.17, "DD-r²SCAN": 3.61, "HISS": 3.57, "r²SCAN": 3.03}, "its_width_at_0_K_eV": {"HSE06": 0.51, "DD-r²SCAN": 0.54, "HISS": 0.55, "r²SCAN": 0.48}, "absorbed_light_that_frees_the_carrier_eV": {"HSE06": 4.49, "DD-r²SCAN": 5.11, "HISS": 5.25, "r²SCAN": 4.05}, "doubts_on_the_cross_section": "In HSE06 the capture releases over three times its relaxation energy, where one vibration gives far too little, and other routes usually take over. The coupling along the line is very weak, as it is where symmetry forbids it, so other vibrations, or a band just past the edge, may carry the capture.", "direct_multiphonon_cross_section_at_300_K_cm²": {"HSE06": "under 1e-24", "DD-r²SCAN": "under 1e-24", "HISS": "under 1e-24", "r²SCAN": "under 1e-24"}, "in_HSE06": {"coupling_eV_per_u½Å": 0.0009, "coupling_taken_at": "Mg_Al–Zn_Al(-2)", "Sommerfeld_factor_at_300_K": 0.0077}}, "hole_capture": {"reaction": "Mg_Al–Zn_Al(-2) + h⁺ → Mg_Al–Zn_Al(-1)", "centre": "attractive", "energy_released_eV": {"HSE06": 1.71, "DD-r²SCAN": 2.23, "HISS": 2.14, "r²SCAN": 1.33}, "barrier_rests_on_an_extended_curve_in": "HSE06, DD-r²SCAN, HISS and r²SCAN", "barrier_on_the_curves_eV": {"DD-r²SCAN": "1.0 to 1.6, by where the extension begins"}, "Marcus's_barrier_eV": {"HSE06": 0.42, "DD-r²SCAN": 0.73, "HISS": 0.51, "r²SCAN": 0.32}, "emitted_light_eV": {"HSE06": 1.11, "DD-r²SCAN": 1.54, "HISS": 1.37, "r²SCAN": 0.86}, "its_width_at_0_K_eV": {"HSE06": 0.45, "DD-r²SCAN": 0.47, "HISS": 0.48, "r²SCAN": 0.42}, "absorbed_light_that_frees_the_carrier_eV": {"HSE06": 2.42, "DD-r²SCAN": 3.04, "HISS": 3.04, "r²SCAN": 1.88}, "doubts_on_the_cross_section": "An attractive centre often captures much faster through its hydrogen-like states.", "direct_multiphonon_cross_section_at_300_K_cm²": {"HSE06": 1.3e-16, "HISS": 1e-17, "r²SCAN": 1.8e-15}, "its_range_among_the_hybrids_in_decades": 1.1, "in_HSE06": {"coupling_eV_per_u½Å": 0.1, "coupling_taken_at": "Mg_Al–Zn_Al(-1)", "Sommerfeld_factor_at_300_K": 32.0, "coefficient_at_300_K_cm³_per_s": 1.2e-09, "cross_section_cm²": {"150 K": 1.7e-16, "450 K": 1.7e-16}, "its_activation_energy_near_300_K_eV": 0.0}}, "agreement_between_methods": {"the_level_lies": {"in the gap's lower half": "HSE06, DD-r²SCAN, HISS and r²SCAN"}, "the_lower_barrier_on_the_curves_is": {"the hole's": "HSE06, HISS and r²SCAN"}, "the_electron's_capture_is": {"inverted": "HSE06, DD-r²SCAN, HISS and r²SCAN"}, "the_hole's_capture_is": {"inverted": "HSE06, DD-r²SCAN, HISS and r²SCAN"}, "range_of_λ_among_the_hybrids_as_percent_of_its_mean": 24}, "atoms_in_HSE06": {"orbital_that_takes_the_carrier": "By Löwdin's projections at x = 0.5 and one k-point, which can make like atoms differ, it has 54% on N6 (mostly p), 8% on N2 (mostly p), 7% on N3 (mostly p), 6% on N7 (mostly p) and 6% on Zn1 (mostly d), and 2% on the half of the atoms that is furthest from the defect.", "bonds_and_near_distances_that_change_most_Å_from_-1_to_-2": ["N6–Zn1 2.114 → 1.986", "N6–Mg1 2.050 → 1.978", "N1–Zn1 1.971 → 2.033", "Al1–N6 1.858 → 1.799", "N6–Al2 1.857 → 1.798", "N3–Zn1 1.989 → 2.037"], "columns": "atom | place at x = 0, in Å from the defect's middle | move to x = 1, in Å | moments at x = 0 and 1, in μB | Bader charges likewise", "nearest_atoms": ["Zn1 | -0.78 -0.46 -1.26 | -0.03 -0.02 0.13 | 0.07 0.00 | 1.11 1.09", "Mg1 | 0.78 0.46 1.26 | -0.04 -0.02 0.05 | 0.02 0.00 | 1.68 1.68", "N1 | 0.86 0.50 -1.77 | -0.01 -0.01 -0.01 | 0.01 0.00 | -2.30 -2.33", "N2 | -2.46 0.49 -1.77 | -0.01 0.01 -0.04 | 0.06 0.00 | -2.27 -2.33", "N3 | -0.81 -2.38 -1.77 | 0.00 -0.01 -0.04 | 0.06 0.00 | -2.27 -2.33", "N4 | 2.42 -0.55 0.68 | 0.00 0.01 0.01 | 0.00 0.00 | -2.47 -2.47", "N5 | 0.74 2.37 0.69 | 0.00 -0.01 0.01 | 0.00 0.00 | -2.47 -2.47", "N6 | -0.96 -0.55 0.85 | 0.03 0.02 0.01 | 0.56 0.00 | -1.81 -2.29", "N7 | 0.73 0.42 3.32 | 0.03 0.01 0.05 | 0.05 0.00 | -2.43 -2.47", "Al1 | -0.83 -2.34 1.33 | 0.00 0.07 0.00 | 0.02 0.00 | 2.48 2.48", "Al2 | -2.44 0.45 1.34 | 0.06 -0.04 -0.01 | 0.02 0.00 | 2.48 2.48"]}, "curves_in_HSE06": {"columns": "x | Q in u½Å | the cell's energy in eV above its own minimum, of Mg_Al–Zn_Al(-1) | of Mg_Al–Zn_Al(-2). Brackets mark a point that the curve leaves out, as one charge's electrons are changing their state there or before it, and a dash one that wasn't obtained.", "points": ["-2.59 | -3.70 | 2.591 | 5.774", "-1.88 | -2.69 | 1.393 | 3.860", "-1.22 | -1.74 | 0.595 | 2.372", "-0.59 | -0.84 | 0.139 | 1.251", "0.00 | 0.00 | 0.000 | 0.512", "0.25 | 0.36 | 0.025 | 0.292", "0.50 | 0.71 | 0.101 | 0.132", "1.00 | 1.43 | 0.399 | 0.000", "1.51 | 2.16 | 0.873 | 0.147", "2.03 | 2.90 | (1.486) | 0.611", "2.55 | 3.64 | – | 1.413", "3.07 | 4.38 | – | 2.616"]}, "host_crystal": {"primitive_cell_Å": ["3.1071 0.0000 0.0000", "-1.5536 2.6908 0.0000", "0.0000 0.0000 4.9789"], "supercell_matrix": [[-4, 0, 0], [1, -2, 2], [2, 5, 0]], "nearest_image_Å": 12.4, "means_over_directions_in_r²SCAN": {"optical_permittivity": 4.24, "static_permittivity": 8.23, "mean_longitudinal_optical_phonon_meV": 113}, "masses_of_one_band_and_valley_in_HSE06": {"electron": {"density_of_states": 0.3, "harmonic_mean": 0.3}, "hole": {"density_of_states": 1.6, "harmonic_mean": 0.64}}}, "notes_on_the_results": {"notes_with_values_in_HSE06_unless_they_name_another_method": ["In the search for starts this pair at -2 lay above its separated parts at every Fermi level, so there it isn't bound, and would last only while they can't move.", "In DD-r²SCAN the range of the hole's barrier includes an extension from a point at which two orbitals seem to mix, which tends to be too high."]}, "run_times": ["HSE06 relaxation and search for lower electronic states in our DFT code, 3 runs (160 atoms): 25 to 28 s each on one H100.", "HSE06 in our DFT code: both charges' relaxations, the points of both curves, and the searches for lower electronic states (160 atoms): 136 s on one H100.", "HSE06 relaxation of the perfect supercell, and band edges in the primitive cell, in our DFT code (160 atoms): 16 s on one H200.", "HSE06 electron–phonon couplings with the band edges in our DFT code (160 atoms): 90 s on one H100.", "DD-r²SCAN in our DFT code: both charges' relaxations, the points of both curves, and the searches for lower electronic states (160 atoms): 152 s on one H100.", "DD-r²SCAN relaxation of the perfect supercell, and band edges in the primitive cell, in our DFT code (160 atoms): 17 s on one H200.", "HISS in our DFT code: both charges' relaxations, the points of both curves, and the searches for lower electronic states (160 atoms): 261 s on one H100.", "HISS relaxation of the perfect supercell, and band edges in the primitive cell, in our DFT code (160 atoms): 34 s on one H200.", "r²SCAN in our DFT code: both charges' relaxations, the points of both curves, and the searches for lower electronic states (160 atoms): 495 s on 32 vCPUs (AMD EPYC 9755).", "r²SCAN relaxation of the perfect supercell, and band edges in the primitive cell, in our DFT code (160 atoms): 12 s on one H200."]}